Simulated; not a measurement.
{"formula": "ZnSe", "space_group": "F-43m", "property": "a dopant's or impurity's charge states, levels and formation energy", "of": {"defect": "Na on Zn's site"}, "series": ["Guests on Zn's site in ZnSe (F-43m)", "Na on Zn's site in different crystals"], "results": {"r²SCAN": {"method": {"name": "r²SCAN supercell at one k-point, searched from several starting structures in PBEsol, corrected for its size, and set against HSE06's band edges, with the energies of the states that are stable or nearly so from a larger supercell of 128 atoms", "program": "VASP 6.6.1 for the supercells and the alignment of the band edges, and our DFT code for the host's permittivities, gap in HSE06 and competing phases, with our own scripts for the search, the relaxations and the size correction", "known_error": "As it's run here, 23 levels of single acceptors were 0.20 eV from measured ones on average, or 48% of their mean depth, and mostly too deep. It gave no value for 1 more, which may be the harder ones. The tests of the method as it's run here weren't blind: the calculation, and our rules for which values count, were refined after results on those cases had been seen, though nothing was fitted to them. With earlier builds and no larger supercell, a blind test missed our pass mark on 15 acceptors, whose depths were 0.20 eV from measured ones on average (75% of the mean depth), and mostly too large. Formation energies were checked only for 8 interstitial 3d metals in Si, and were 0.43 eV (16%) from measured ones on average, and mostly too low.", "formation_energies": "They are VASP's, all raised by 0.05 eV, which is our DFT code's difference from it on single points at a charge of −1, each with its own elements. That is because VASP's PAW files here are lighter."}, "values": {"host_band_gap_in_HSE06_eV": 2.42, "stable_charges": [0, -1], "further_charges_may_be_stable": true, "transition_levels": [{"charges": "0/-1", "above_valence_band_eV": null, "below_conduction_band_eV": null}], "formation_energy_with_fermi_level_at_valence_band_top_eV": {"0": null, "-1": 1.81}, "formation_energy_with_fermi_level_in_mid_gap_eV": 0.6, "growth_for_these_energies": {"favours_the_defect": "most", "chemical_potentials_from_elements_at_0_K_eV": {"Na": -1.93, "Zn": -1.64}, "in_equilibrium_with": ["solid Na₂Se₂ from the Materials Project"]}}, "bader_charges": {"method": "Bader's partition of r²SCAN's density in our DFT code, on VASP's structures and spins, in units of e. They are usually much smaller than formal charges.", "by_the_cell's_charge": {"−1": {"guest": 0.81, "atom_that_it_replaces": 0.84, "nearest_neighbours": [{"element": "Se", "count": 4, "mean_charge": -0.95, "in_the_perfect_crystal": -0.84}]}}}, "second_code": {"method": "Our DFT code repeated the stable states in r²SCAN as single points on VASP's structures and spins, with its own PAW files and its own energies of the elements. It then searched each for a lower electronic state, with the spin free and the atoms held. The structures, the band edges, any change in a larger supercell and any hydrogen-like estimate are taken from the first calculation, so those aren't checked.", "formation_energy_from_the_elements_in_mid_gap": {"VASP_eV": 0.27, "dft_eV": 0.32, "difference_as_percent": 17.1}, "search_by_charge": {"−1": "It found no state more than 0.05 eV lower."}}}, "HSE06": {"method": {"name": "HSE06 supercell at one k-point, with the atoms relaxed from where r²SCAN left them after a search in PBEsol, and corrected for its size, with r²SCAN's changes of energy in a larger supercell of 128 atoms", "program": "Our DFT code, after the semilocal runs in VASP 6.6.1, with our own scripts for the search, the relaxations and the size correction", "known_error": "As it's run here, 22 levels of single acceptors were 0.12 eV from measured ones on average, or 29% of their mean depth. It gave no value for 2 more, which may be the harder ones. The tests of the method as it's run here weren't blind: the calculation, and our rules for which values count, were refined after results on those cases had been seen, though nothing was fitted to them."}, "values": {"host_band_gap_eV": 2.42, "stable_charges": [0, -1], "transition_levels": [{"charges": "0/-1", "above_valence_band_eV": 0.31, "below_conduction_band_eV": 2.11, "doubt": "Its hole may be widely spread, which in so small a cell makes it too deep"}]}}, "DD-RSH-CAM": {"method": {"name": "DD-RSH-CAM supercell at one k-point, with the atoms relaxed from where r²SCAN left them after a search in PBEsol, and corrected for its size, with r²SCAN's changes of energy in a larger supercell of 128 atoms", "program": "Our DFT code, after the semilocal runs in VASP 6.6.1, with our own scripts for the search, the relaxations and the size correction", "known_error": "As it's run here, 20 levels of single acceptors were 0.53 eV from measured ones on average, or 122% of their mean depth, and mostly too deep. We count that as a miss. It gave no value for 4 more, which may be the harder ones. The tests of the method as it's run here weren't blind: the calculation, and our rules for which values count, were refined after results on those cases had been seen, though nothing was fitted to them."}, "values": {"stable_charges": null, "transition_levels": null}}}, "formation_energy_from_the_elements_in_mid_gap": {"about": "The guest comes from its element at 0 K, and any atom that it replaces returns to its own, so no compound limits their chemical potentials. The Fermi level is in the middle of HSE06's gap, and each method has its own lowest charge there. The elements have r²SCAN's structures and magnetic orders in each method, but for weak moments and moves worth under 0.05 eV, and any change that r²SCAN found in a larger supercell is added in each. Unless it's noted otherwise, the r²SCAN and rev-vdW-DF2 values are VASP's, shifted by our DFT code's difference from it on single points in r²SCAN. The HSE06 value comes from the same code and supercells as its levels, with no dispersion forces. The rev-vdW-DF2 value comes from single points in VASP on r²SCAN's structures and spins, at each charge within 0.5 eV of the lowest in r²SCAN. HSE06's and rev-vdW-DF2's formation energies haven't been checked against measurements.", "r²SCAN": {"program": "VASP, shifted towards our DFT code", "charge": -1, "energy_eV": 0.32}, "HSE06": {"program": "our DFT code", "charge": -1, "energy_eV": 0.63, "by_charge_with_fermi_level_at_valence_band_top_eV": {"0": 1.53, "−1": 1.84}}, "rev-vdW-DF2": {"program": "VASP, shifted towards our DFT code", "charge": -1, "energy_eV": 0.49}, "agreement": {"on_the_sign": "they agree", "spread_eV": 0.31, "spread_as_percent_of_the_mean_size": 65}}, "explaining_quantities": {"about": "These are for the first supercell, and the charges that came out stable, except those whose energy is only an estimate. Each functional relaxes from the last one's structure, and stops once it's predicted to gain under 8 meV more (16 in r²SCAN, after its first step), so distances may be a few hundredths of an Å off its own minimum, or still the last one's. One k-point can split bonds that should be equal, by as much as 6% for a soft centre in a narrow gap, and so a splitting of that size doesn't show a real distortion. A guest's move off its site may be false too. Orbitals are Kohn–Sham ones at the supercell's one k-point, which misses the band edges, and count from that functional's own valence-band top with no correction for the cell's charge, so they aren't transition levels. The nearest atoms needn't all be bonded.", "host_band_edges_on_r²SCAN's_structure_with_the_mean_potentials_aligned": {"r²SCAN": {"valence_band_top_eV": 0.0, "conduction_band_bottom_eV": 1.86}, "HSE06": {"valence_band_top_eV": -0.34}}, "host_static_permittivity_in_r²SCAN_principal_values": [9.5, 9.5, 9.5], "r²SCAN": {"moments_and_shares": "within VASP's atomic spheres", "nearest_atoms_of_the_replaced_atom_Å": {"Se": [2.45, 2.45, 2.46, 2.46]}, "by_charge": {"-1": {"no_atom_moved_in_this_functional": true, "nearest_atoms_Å": {"Se": [2.63, 2.63, 2.63, 2.63]}, "guest_off_its_site_Å": 0.02, "largest_move_of_a_host_atom_Å": 0.18, "the_cell's_moment_μB": 0, "highest_filled_orbital": {"eV": 0.08, "percent_on_the_guest": 0}, "lowest_empty_orbital": {"eV": 2.98, "percent_on_the_guest": 0}}}}, "HSE06": {"moments_and_shares": "Hirshfeld's and Voronoi's, in our DFT code", "nearest_atoms_of_the_replaced_atom_Å": {"Se": [2.45, 2.45, 2.46, 2.46]}, "by_charge": {"0": {"nearest_atoms_Å": {"Se": [2.64, 2.64, 2.66, 2.66]}, "guest_off_its_site_Å": 0.16, "largest_move_of_a_host_atom_Å": 0.29, "the_cell's_moment_μB": 1, "moment_on_the_guest_μB": 0.02, "highest_filled_orbital": {"eV": -0.08, "percent_on_the_guest": 1}, "lowest_empty_orbital": {"eV": 0.33, "percent_on_the_guest": 3}}, "-1": {"no_atom_moved_in_this_functional": true, "nearest_atoms_Å": {"Se": [2.63, 2.63, 2.63, 2.63]}, "guest_off_its_site_Å": 0.02, "largest_move_of_a_host_atom_Å": 0.18, "the_cell's_moment_μB": 0, "highest_filled_orbital": {"eV": 0.04, "percent_on_the_guest": 2}, "lowest_empty_orbital": {"eV": 3.6, "percent_on_the_guest": 0}}}}, "DD-RSH-CAM": {"moments_and_shares": "Hirshfeld's and Voronoi's, in our DFT code", "nearest_atoms_of_the_replaced_atom_Å": {"Se": [2.45, 2.45, 2.46, 2.46]}, "by_charge": {"0": {"is_settled": false, "nearest_atoms_Å": {"Se": [2.61, 2.62, 2.65, 2.65]}, "guest_off_its_site_Å": 0.17, "largest_move_of_a_host_atom_Å": 0.29, "the_cell's_moment_μB": 1, "moment_on_the_guest_μB": 0.02, "highest_filled_orbital": {"eV": -0.09, "percent_on_the_guest": 0}, "lowest_empty_orbital": {"eV": 0.73, "percent_on_the_guest": 4}}, "-1": {"is_settled": false, "nearest_atoms_Å": {"Se": [2.59, 2.59, 2.59, 2.6]}, "guest_off_its_site_Å": 0.02, "largest_move_of_a_host_atom_Å": 0.15, "the_cell's_moment_μB": 0, "highest_filled_orbital": {"eV": 0.04, "percent_on_the_guest": 2}, "lowest_empty_orbital": {"eV": 4.25, "percent_on_the_guest": 0}}}}}, "structure": {"host": {"relaxed_in": "r²SCAN", "relaxed_by": "our DFT code", "cell": {"a": 5.667}, "sites": [["Zn", "4a", 0, 0, 0], ["Se", "4c", 0.25, 0.25, 0.25]], "starting_structure": "a measured one from the Crystallography Open Database"}, "defect_in_r²SCAN": {"supercell_vectors_Å": [[-8.5, 0.0, 8.5], [0.0, 8.5, 8.5], [-8.5, 8.5, 0.0]], "the_16_nearest_atoms_from_the_guest_by_charge_Å": {"-1": [["Se", -1.53, -1.51, 1.51], ["Se", 1.52, -1.5, -1.53], ["Se", 1.51, 1.54, 1.51], ["Se", -1.51, 1.53, -1.52], ["Zn", -0.03, -2.83, 2.83], ["Zn", 2.84, 0.04, 2.83], ["Zn", 2.84, -2.82, -0.04], ["Zn", -2.85, -2.82, 0.02], ["Zn", 0.02, -2.82, -2.85], ["Zn", -2.85, -0.01, 2.83], ["Zn", -2.84, 0.04, -2.85], ["Zn", 0.02, 2.86, 2.83], ["Zn", 2.84, -0.01, -2.86], ["Zn", 2.84, 2.86, 0.01], ["Zn", -2.84, 2.86, -0.03], ["Zn", -0.03, 2.86, -2.85]]}}}, "notes": {"on all the methods": ["Charges from +1 to −1 were calculated, in a supercell of 54 atoms whose images lie 12.0 Å apart. There, at one mean-value k-point, away from Γ, VASP relaxed 28 defect structures with PBEsol, and then, with r²SCAN, the best at each charge that the defect held. A relaxation stops, often at its first step in the second functional, once it is predicted to gain under 4 meV more in the first or 8 meV in the second (16 after its first step), and that gain is counted. One that runs out of steps may have up to 50 meV left. The size correction (after Kumagai and Oba) uses a static permittivity of 9.5. Of the structures in PBEsol, 16 began from random distortions, at charges of +1 and −1, and twelve of these came to no usable end. Where PBEsol left other forms near the best there, the lowest few were relaxed in r²SCAN too. Last, two in PBEsol began from the best structure of a nearby charge. That stage found no clearly lower state that is counted.", "Every value leaves out spin–orbit coupling, which in r²SCAN narrows the host's gap by 0.12 eV (7%).", "The host was relaxed with its symmetry kept. On a coarser k-mesh that both codes took, VASP's gap with the supercell's PAW files differs from our DFT code's in HSE06 by −0.020 eV (−0.8%), and in DD-RSH-CAM by −0.033 eV (−1.1%).", "DD-RSH-CAM's share of exact exchange comes from the electronic permittivity in r²SCAN, and wasn't made self-consistent. Fitted to the screening in the random-phase approximation on r²SCAN's bands, its inverse range is 1.23 Å⁻¹.", "The search can still miss a lower structure. In 91 settled defects of a random sample, twelve further random starting structures at each charge that they held lowered the least energy at some Fermi level by over 0.1 eV in 11, in r²SCAN's first supercell. The median of those falls was 0.4 eV (17% of the gap), and the largest 1.9 eV. Counting unstable charges too, 27 of 424 states fell by over 0.1 eV. This record's values include no such further random structures.", "To scale any error here, 0.1 eV is 4.1% of this crystal's gap in HSE06. The tests and other runs of ours that the methods' notes cite mostly used earlier builds of the programs."], "on r²SCAN": ["Aligned by the mean electrostatic potential, HSE06's valence-band top lies 0.34 eV below r²SCAN's, and its conduction-band bottom 0.22 eV above r²SCAN's, whose gap is 1.86 eV with the supercell's settings. Unless it is said below, a deep level stays put while those edges move, so its depth changes by that edge's shift.", "With r²SCAN, VASP also relaxed the states that are stable or nearly so in a larger supercell, of 128 atoms whose images lie 16.0 Å apart, and corrected them likewise. That changed their energies by −0.09 eV at −1. The results include those changes, while the structures are the first cell's. Any other charge takes the change of the nearest one that was repeated. Counting from the valence-band top, the first cell alone gave (0/−1) not settled.", "The level (0/−1) isn't settled: at a charge of 0, the search for a trapped hole found, as its lowest, one that has at most a quarter of its orbital on any one atom, and whose depth this method can't give. Such a carrier can still be a small polaron that one atom shares with its neighbours. By r²SCAN or r²SCAN+rVV10, with the self-interaction taken out, most that we examined had over two thirds of their orbital on seven atoms. It isn't known whether the defect can turn positive.", "At a charge of −1, it has 4 Se at 2.63 Å, where Zn had 4 Se at 2.45 Å.", "At a charge of +1 it or the atoms near it can rearrange, but the best such structure that was found misses being stable by 0.37 eV where it comes nearest: it has 4 Se at 2.55 to 2.75 Å, where Zn had 4 Se at 2.45 Å, and lies 0.8 Å off the site, and 2 Se atoms have moved 0.8 Å off their sites, and two Se have formed a bond of 2.44 Å.", "These further numbers aren't settled. At a charge of 0 the search for a trapped hole found one that is bound by 0.53 eV, but only 23% of it lies on its leading atom. The distortion that traps the hole costs 0.27 eV, so that its light would peak at 1.61 eV.", "These numbers aren't settled, and are only for information. With the Fermi level at the valence-band top, the formation energy came out at 1.70 eV or less at a charge of 0. A bound isn't a run's energy, but that of the next charge with a weakly bound carrier added.", "With the Fermi level less than 0.61 eV below the conduction-band bottom its energy is below zero, so it would form until it had pushed the Fermi level back.", "HSE06 often makes so wide a gap too narrow, by a few tenths of an eV or, in the widest, by over 2 eV, so levels may lie further from one edge or both than is given, and one just inside the true gap may be missed. The edges' error also passes into the formation energies of charged states, and of those with a shallow or localised carrier.", "The chemical potentials rest on energies at 0 K in r²SCAN, by our DFT code, of the elements, the host and any competing phases, each relaxed within its symmetry and searched for lower magnetic states in small cells. Those phases were picked from lists of known and predicted crystals by earlier calculations and learned potentials' estimates, so one may have been missed. Unmeasured cells that seem to be only the host with a little of the guest weren't counted.", "The formation energy depends only on the difference between the two chemical potentials, and other pairs may give the same.", "Only the nearest neighbours are listed, so longer bonds may be left out."], "on HSE06": ["Our DFT code then relaxed the perfect cell and three of the defect's structures in HSE06, on the same lattice. The perfect cell's atoms hardly moved. The valence-band top is the perfect cell's highest level, moved by HSE06's step from its k-point to the true top, and the gap of 2.4 eV is HSE06's by our DFT code.", "A carrier is widely spread in the hybrid. In so small a cell such a hole's exchange with itself and the size correction tend to make its level too deep, and it may really be shallow.", "At each structure's end our DFT code searched for a lower electronic state, with the net spin free. The atoms were held in that search, so it can miss a state that is lower only once they have moved. For the states that count it found none more than 0.03 eV lower.", "With r²SCAN, VASP also relaxed the states that are stable or nearly so in a larger supercell, of 128 atoms whose images lie 16.0 Å apart, and corrected them likewise. That changed their energies by −0.09 eV at −1. HSE06 wasn't run in that cell, and its energies at those charges are given the same changes. Any other charge takes the change of the nearest one that was repeated.", "As the Fermi level rises through the gap, the defect's charge goes from 0 to −1. (0/−1) lies 0.31 eV above the valence-band top and 2.11 eV below the conduction-band bottom. No positive state was found to be stable in the gap (though the crossing (+1/0) lies only 0.41 eV inside the valence band).", "Counting from the valence-band top, the study from r²SCAN's energies, in the same gap, has (0/−1) not settled.", "At a charge of −1, it has 4 Se at 2.63 Å, where Zn had 4 Se at 2.45 Å. At a charge of 0, with one unpaired electron and 48% of the atoms' spin on three Se, it has 4 Se at 2.65 Å, where Zn had 4 Se at 2.45 Å.", "At a charge of +1 it can rearrange, but the best such structure that was found misses being stable by 0.41 eV where it comes nearest: it has 4 Se at 2.55 to 2.76 Å, where Zn had 4 Se at 2.45 Å, and lies 0.8 Å off the site, and 2 Se atoms have moved 0.8 to 0.9 Å off their sites, and two Se have formed a bond of 2.38 Å.", "The defect's own relaxation in HSE06 gained 0.01 eV at +1, 0.01 eV at 0 and 0.00 eV at −1. At a charge of 0 a carrier has a wide orbital, which in so small a cell gains up to 0.11 eV too much by exchange with itself, so it may be bound that much less.", "The following capture's numbers are only for information, and aren't settled, since a carrier has a wide orbital, which so small a cell confines. At a charge of 0 the defect can capture an electron from the conduction-band bottom, which frees 2.11 eV. The atoms then move, by 2.3 amu^½ Å in mass-weighted distance, and give 0.13 eV to phonons, so the emission peaks at 1.98 eV. Of that relaxation, 0.06 eV is the correction for the cell's size, mostly for the ions' polarisation beyond it. The motion and its forces are only those within the cell. They relax too little within the cell for the phonons' energy to be told from noise, but by a classical estimate the band is 0.19 eV wide at half its height at 300 K. As it came, that energy is 21 meV, for a Huang–Rhys factor of 6.0, which is only for information. The two states' parabolas cross 7.8 eV up, which is the classical barrier to capture without light. Any error in HSE06's gap passes into these energies.", "HSE06 often makes so wide a gap too narrow, by a few tenths of an eV or, in the widest, by over 2 eV, so levels may lie further from one edge or both than is given, and one just inside the true gap may be missed.", "Only the nearest neighbours are listed, so longer bonds may be left out."], "on DD-RSH-CAM": ["Our DFT code then relaxed the perfect cell and three of the defect's structures in DD-RSH-CAM, on the same lattice. The perfect cell's atoms hardly moved. The valence-band top is the perfect cell's highest level, moved by DD-RSH-CAM's step from its k-point to the true top, and the gap of 3.1 eV is DD-RSH-CAM's by our DFT code. DD-RSH-CAM's share of exact exchange falls from 100% at short range to 16% at long range, which is the inverse of the crystal's electronic permittivity, and is half way between at 0.4 Å.", "At each structure's end our DFT code searched for a lower electronic state, with the net spin free. The atoms were held in that search, so it can miss a state that is lower only once they have moved. For the states that count it found none more than 0.03 eV lower.", "With r²SCAN, VASP also relaxed the states that are stable or nearly so in a larger supercell, of 128 atoms whose images lie 16.0 Å apart, and corrected them likewise. That changed their energies by −0.09 eV at −1. DD-RSH-CAM wasn't run in that cell, and its energies at those charges are given the same changes. Any other charge takes the change of the nearest one that was repeated.", "Its levels in DD-RSH-CAM aren't settled, since at a charge of 0 a carrier has a wide orbital, which in so small a cell gains up to 0.3 eV too much by exchange with itself.", "Counting from the valence-band top, the study from r²SCAN's energies, in HSE06's gap of 2.4 eV, has (0/−1) not settled.", "These further numbers aren't settled. By DD-RSH-CAM's own states, at +1, 0 and −1, (0/−1) lies 0.53 eV above the valence-band top. The energy of a hole in a wide orbital depends on the cell. At its one k-point, the perfect crystal's highest filled level lies 0.11 eV below the valence-band top, and the hole gains up to 0.26 eV by exchange with itself."]}, "run_times": ["HSE06 single point, with a search for lower states, in our DFT code (54 atoms): 14 s on one H200.", "HSE06 relaxation, with a search for lower states, in our DFT code (54 atoms): 12 s on one H200.", "HSE06 band edges of the host in our DFT code (2 atoms): 4 s on 16 vCPUs (AMD EPYC).", "HSE06 relaxation, with a search for lower states, in our DFT code, 3 runs (54 atoms): 200 to 1,589 s each on 8 vCPUs (AMD EPYC, Intel Xeon).", "DD-RSH-CAM single point, with a search for lower states, in our DFT code (54 atoms): 19 s on one H100.", "DD-RSH-CAM relaxation, with a search for lower states, in our DFT code (54 atoms): 18 s on one H100.", "DD-RSH-CAM band edges of the host in our DFT code (2 atoms): 8 s on 16 vCPUs (AMD EPYC).", "DD-RSH-CAM relaxation, with a search for lower states, in our DFT code, 3 runs (54 atoms): 306 to 773 s each on 8 vCPUs (AMD EPYC).", "HSE06 single point, with a search for lower states, in our DFT code (54 atoms): 76 s on 8 vCPUs (AMD EPYC).", "HSE06 single point of a reference in our DFT code, 2 runs (1 to 2 atoms): 14 to 15 s each on 8 vCPUs (AMD EPYC).", "r²SCAN single point, with a search for lower states, in our DFT code, 2 runs (54 atoms): 37 to 58 s each on 8 vCPUs (AMD EPYC).", "r²SCAN single point of a reference in our DFT code, 2 runs (1 to 2 atoms): 3 to 4 s each on 8 vCPUs (AMD EPYC)."]}